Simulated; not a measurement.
{"formula": "NaCr2ThO8", "space_group": "I-4m2", "property": "Bader charges", "method": {"name": "r²SCAN+U (U = 1 eV on Cr), with Bader's analysis of the density", "program": "our DFT code", "known_error": "In our tests on over 100 crystals, our DFT code's and VASP's mean charges of an element differed by 0.01 e in the median, and by about 0.3 e at most, in perchlorates, where our DFT code's match a calculation with all the electrons."}, "notes": ["Sites are numbered by element in the order of the structure's list, and are given only where an element's atoms differ by 0.05 e or more.", "A Bader charge is not an oxidation state: in a salt it's usually smaller, and in an alloy it also counts how the atoms share the space.", "Our own script averages the atoms' charges, and gives any maximum of the density on a bond between two like atoms of a non-metal or metalloid to those atoms.", "The values leave out spin–orbit coupling.", "The remaining notes are on the crystal's structure and ground state.", "r²SCAN+U can choose the wrong magnetic order, or give one to a crystal that really has none."], "structure": {"cell": {"a": 7.187, "c": 6.429}, "sites": [["Na", "2a", 0, 0, 0], ["Cr", "2b", 0, 0, 0.5], ["Cr", "2c", 0, 0.5, 0.25], ["Th", "2d", 0, 0.5, 0.75], ["O", "8i", 0.1873, 0, 0.3403], ["O", "8i", 0.3229, 0, 0.9113]], "relaxed_in": "r²SCAN+U (U = 1 eV on Cr)", "starting_structure": "a calculated one from the Alexandria database"}, "values": {"mean_charges_e": {"Na": 0.9, "Cr": 2.17, "Th": 2.87, "O": -1.01}, "charges_of_unlike_sites_e": {"O1": -1.08, "O2": -0.95}, "mean_basin_volumes_Å3": {"Na": 8.0, "Cr": 7.3, "Th": 17.2, "O": 15.8}}, "ground_state": {"method": "r²SCAN+U", "program": "our DFT code", "energy_above_hull_meV_per_atom": 19, "magnetic_order": "antiferromagnetic"}, "repeats": [{"of": "Bader's analysis", "report": ["The program critic2 divided VASP's r²SCAN+U density of our DFT code's structure among the atoms by Bader's method.", "VASP can't search for the lowest filling of the d orbitals, so it was started from the one that our DFT code found, and kept that.", "Bader charges, in e, as each element's mean: Na +0.90, Cr +2.14, Th +2.87 and O −1.01.", "Where an element's atoms differ, their charges by site are: O1 −1.08 and O2 −0.94."]}], "notes_on_the_results": {"notes": ["The remaining notes are on the crystal's structure and ground state.", "In our tests on oxides of tetravalent or pentavalent Cr, so narrow a gap in r²SCAN with a U was typically a quarter of HSE06's. So it may be several times too narrow, though the only one that we could set against measurement was too wide."]}, "run_times": {"this_property": ["Our DFT code, r²SCAN+U single point with Bader charges (24 atoms, 108 k-points, spin-polarised): 39 s on 16 vCPUs (Intel Xeon)."]}}